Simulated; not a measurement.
{"formula": "Ca2Zn3Ga4Ge", "space_group": "P-4m2", "property": "optical response and colour of a metal", "method": {"name": "r²SCAN", "program": "dft", "known_error": "In our tests on 21 metals, its reflectance near 633 nm missed the measured one by 4 percentage points in the median, but by 19 to 28 in copper, TiN and AuAl₂, and in an earlier test by 38 in VN."}, "notes": ["The spectrum is that of independent particles, without local fields or spin–orbit coupling. The free electrons' damping isn't calculated, but taken as 0.1 eV. The transitions between bands are smeared by 0.1 eV, and their lifetimes, which would smooth peaks and dips, are left out.", "A reflectance is a flat surface's at normal incidence, and the colour is that of its mirror reflection in daylight. They and ε are means over polarisations. The film is free-standing and has that mean ε, and the sunlight is AM1.5G. The sphere is far smaller than the wavelength, and a value for a range is a mean over photon energy.", "The lowest plasmon is taken as the first energy at which ε₁ rises through zero with an ε₂ under 2, or under 5 if that zero is sharp. The strongest peak of energy loss can lie far higher. Over 8 eV ε₁ often grazes zero, so the plasmon can be many eV wide, and another zero could have counted. Its energy hasn't been tested against measurement."], "values": {"unscreened_plasma_energy_of_free_electrons_eV": 5.07, "least_unscreened_plasma_energy_over_polarisations_eV": 1.9, "polarisation_of_plasmon_and_onset": "across c", "lowest_plasmon_eV": 13.44, "interband_onset_eV": null, "reflectance_percent": {"450 nm": 60, "550 nm": 58, "633 nm": 60, "650 nm": 58}, "permittivity_at_633_nm": {"ε1": 1.1, "ε2": 30}, "interband_ε2": {"0.5 eV": 45, "0.75 eV": 31, "1 eV": 22, "1.25 eV": 19, "1.5 eV": 21, "2 eV": 29, "3 eV": 22, "5 eV": 5.9}, "colour_CIELAB": {"L*": 81, "a*": 2, "b*": -1, "C*": 2}, "sunlight_absorbed_by_an_opaque_piece_percent": 38, "daylight_through_a_10_nm_film_percent": 17, "width_of_hyperbolic_range_eV": 0.0, "absorption_of_a_small_sphere_in_water_um2_per_um3": {"400 to 700 nm": 11, "700 to 1350 nm": 5.1}, "mean_interband_ε2_from_800_to_2500_nm": 26}, "structure": {"cell": {"a": 4.161, "c": 10.999}, "sites": [["Ca", "2g", 0, 0.5, 0.257], ["Zn", "1a", 0, 0, 0], ["Zn", "2g", 0, 0.5, 0.6358], ["Ga", "1c", 0.5, 0.5, 0.5], ["Ga", "1d", 0, 0, 0.5], ["Ga", "2g", 0, 0.5, 0.8579], ["Ge", "1b", 0.5, 0.5, 0]], "relaxed_in": "r²SCAN", "starting_structure": "a calculated one from the Alexandria database"}, "ground_state": {"method": "r²SCAN", "program": "dft", "energy_above_hull_meV_per_atom": 52, "magnetic_order": "none"}, "notes_on_the_results": {"notes": ["The free electrons' plasma energy is 5.07 eV (6.1 across c and 1.9 along c). The plasmon is given for light polarised across c, where the crystal conducts best. That polarisation's ε₁ first rises through zero at 1.41 eV, but with an ε₂ of 14 that is too damped to count as a plasmon. The lowest zero that is sharp, or has little loss, is the plasmon at 13.44 eV.", "Up to 8 eV, the mean ε₂ of the transitions between bands has a local peak of 28 at 1.8 eV. For light polarised across c, the ε₂ of the transitions between bands is already over 1 at 0.3 eV, the lowest energy that is looked at, so no onset is given. A clear window, in which it stays under 1 just above the plasmon, is looked for only where the plasmon lies under 5 eV.", "At 633 nm, by axis, ε is −0.43 + 31i across c and 4.2 + 28i along c. Depending on the polarisation, it reflects 61% across c and 57% along c, a contrast of 4 points.", "Between 0.5 and 5 eV, a small sphere of it in water absorbs with its most prominent peak at 1.37 eV, where its cross-section for each volume is 8.4 μm² per μm³ and ε is −3.0 + 14i for the polarisation that absorbs most. By 5 eV that cross-section has risen further, to 76. The sphere's plasmon needs ε₁ near −3.5 and a small ε₂.", "From 0.3 eV, the lowest energy that is looked at, to 1.41 eV, ε₁ is negative for one polarisation and positive for another, and that is the widest of several such stretches. But to count as hyperbolic it has to be larger in size than ε₂ in both, and no such range is 0.05 eV wide. Within that stretch it comes nearest at 1.12 eV, where ε is −21 + 18i across c and 20 + 27i along c."]}, "run_times": {"this_property": ["r²SCAN single point with independent-particle optics (10 atoms, 324 k-points, 162-point k-mesh for the optics, 128 bands, k·p interpolation between the k-points): 70 s on 4 vCPUs (AMD EPYC)."]}}